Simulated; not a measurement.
{"film": "amorphous InGaZnO₄ of low density (5.53 g/cm³)", "defect": "one added H", "method": "Plane-wave PAW DFT in VASP 6.6.1, with the potentials In_d, Ga_d_GW, Zn, O and H, at 450 eV, in a periodic amorphous cell of about 72 metal atoms, made self-consistent at the one k-point (¼, ¼, ¼). Each run begins with a rough one in PBEsol, which in a charged cell gives a BRMIX warning, as it starts from neutral atoms. Every run is a single point at a structure that r²SCAN relaxed in our DFT code, in a cell that a learned potential had quenched. A defect's structure is a minimum from a search about one site. It needn't be the lowest there, nor its charge the stable one. The cell has one defect for about 100 O, and a uniform background cancels any charge. Its O are matched to the perfect film's by the least movement, which also names any vacant site, and a distance from the defect is from the nearest of that site and its H. r²SCAN and LAK are meta-GGAs, and HSE06 is a screened hybrid. A quadrupole coupling, as NMR sees it, is C_Q = eQV_zz/h, where V_zz is the largest principal value in size of the electric field gradient at the nucleus, with the atoms at rest and no spin. η is that tensor's asymmetry, from 0 to 1, and near 1 the sign of C_Q means little. Q is 2.85783 for ²H, −25.58 for ¹⁷O, 772 for ¹¹⁵In, 107 for ⁷¹Ga and 122 for ⁶⁷Zn, in mb (Pyykkö, Mol. Phys. 116, 1328, 2018), the last good to 8%. The cores are frozen, so their polarisation is left out. The atoms described are any H, any hydroxyl's O, the nearest metal to any H on metal and, where electrons are trapped, the nearby metal or pair of metals whose spheres gain most s electrons in r²SCAN. Beside an H, those must also match the metals that hold the electrons in our DFT code. If that leaves no O or no metal, the most changed one is added, which is that within 4 Å whose 1s level the defect moves most, up or down. In, Ga and Zn count as bonded to O within 2.65, 2.35 and 2.5 Å, and to H within 2.45, 2.2 and 2.25, and H to O within 1.3.", "film's_making": "The film is modelled by 8 cubic, periodic and stoichiometric cells of 168 atoms, with no surface and no hydrogen of their own. A learned potential cooled each from a melt, at 10 K/ps from 1,900 to 700 K, in a swollen box that it then released, which left it less dense, with wider voids. r²SCAN relaxed the cells to zero pressure, though a cube keeps a shear stress of about 1 GPa, and aged them: it put a vacancy (neutral, and +2) or a proton at each O, or a hydride beside each metal atom, relaxed, undid that and relaxed again, and kept any form that was over 0.04 eV lower with no O–O or metal–metal bond. A wider search can still find lower ones. A sputtered or ALD film isn't made so, and its structure may differ.", "known_errors": "Against PySCF's r²SCAN with all electrons in 11 small molecules, the gradients at In, Ga and Zn were on average 10 to 12% too small with the usual potentials, and 2 to 4% with semicore ones, which free the next s and p shells. With either they were about 4% too small at O, and 3% too large at H. In four cells of amorphous InGaZnO₄, semicore potentials raised In's by 10%, Ga's by 9% and Zn's by 4%. No value here is corrected for that. In five defects' cells with the usual potentials, a cutoff of 600 eV or four k-points moved an element's in r²SCAN by under 1% on average. No larger cell was tried, and no second code has repeated a film.", "lab_check": "Against seven measured couplings of Zn, Ga and O in crystalline oxides and hydroxides, r²SCAN's median miss was 20%, which misses our bar of 15%, LAK's 20% and HSE06's 18%. r²SCAN's were 20 to 26% too small at three Ga, 43% at the one Zn, and up to 17% too large at three O. With semicore potentials, which we tried afterwards, its median miss was 18%. We found none at In or H, or in a film.", "series": "Quadrupole couplings: added H atoms in amorphous InGaZnO₄ of low density (5.53 g/cm³)", "cell": {"name": "cell 4, site 130", "atoms_with_no_defect": "In24 Ga24 Zn24 O96", "side_Å": 13.16, "film's_density_g/cm³": 5.53}, "charge": "+1", "hydrogen_is": "a hydroxyl", "atoms_within_4_Å_of_the_defect_or_described_below,_by_their_numbers_in_this_cell,_xyz_in_Å": "H 168: 0.00 0.00 0.00; O 130: 0.27 0.44 -0.85; O 73: -0.30 -0.93 1.39; Zn 70: 0.86 -1.12 -1.98; Ga 39: 1.36 -1.65 1.33; Ga 30: -0.58 2.10 -1.27; In 4: -1.72 0.98 1.61; O 137: 1.72 -2.20 -0.49; O 143: -0.97 2.65 0.43; In 19: 2.36 1.62 -1.01; O 153: 2.05 2.14 1.04; O 79: -3.05 0.74 -0.06; O 106: -0.25 1.57 2.97; O 117: 2.53 -0.11 -2.28; Zn 60: -1.57 -1.99 2.49; O 151: -1.74 1.71 -2.62; O 97: 2.70 -0.63 2.26; Zn 55: 0.57 3.03 1.84; O 122: 0.94 2.93 -1.89; O 134: -0.29 -1.96 -3.18; O 92: -2.69 -2.59 -0.73; O 74: -3.01 -0.64 2.34; Ga 38: 3.33 1.09 1.81", "about_this_form": ["A wider search in r²SCAN has since found a lower form at this site and charge."], "nuclei": [{"nucleus": "²H of atom 168", "is": "a hydroxyl's H", "neighbours_(and_how_many_O_each_metal_has)": "nearest O at 0.996 and 1.70 Å; its O has Ga at 1.91 Å (4 O), Zn at 2.01 Å (4 O), In at 2.41 Å (6 O)", "C_Q_MHz": {"r²SCAN": 0.199, "LAK": 0.198, "HSE06": 0.199}, "η": {"r²SCAN": 0.13, "LAK": 0.14, "HSE06": 0.13}}, {"nucleus": "¹⁷O of atom 130", "is": "a hydroxyl's O", "neighbours_(and_how_many_O_each_metal_has)": "Ga at 1.91 Å (4 O), Zn at 2.01 Å (4 O), In at 2.41 Å (6 O); H at 0.996 Å", "from_the_defect_Å": 1.0, "in_the_perfect_film": "Ga at 1.86 Å (4 O), Zn at 1.94 Å (4 O), In at 2.32 Å (6 O), In at 2.40 Å (6 O)", "moved_from_there_Å": 0.23, "in_the_perfect_film_in_r²SCAN": {"C_Q_MHz": -1.78, "η": 0.97}, "C_Q_MHz": {"r²SCAN": -5.11, "LAK": -5.31, "HSE06": -5.18}, "η": {"r²SCAN": 0.72, "LAK": 0.61, "HSE06": 0.73}}, {"nucleus": "⁷¹Ga of atom 30", "is": "the most changed metal within 4 Å", "neighbours": "O at 1.82, 1.82, 1.85 and 1.91 Å; nearest metal In at 2.99 Å", "from_the_defect_Å": 2.52, "in_the_perfect_film": "O at 1.83, 1.84, 1.85 and 1.86 Å; nearest metal In at 2.90 Å", "moved_from_there_Å": 0.06, "in_the_perfect_film_in_r²SCAN": {"C_Q_MHz": -12.1, "η": 0.54}, "C_Q_MHz": {"r²SCAN": 19.3, "LAK": 19.5, "HSE06": 20.1}, "η": {"r²SCAN": 0.9, "LAK": 0.89, "HSE06": 0.89}}], "other_atoms_within_4_Å": {"columns": "the atom (and its neighbours), its distance from the defect in Å, C_Q in MHz in the perfect film in r²SCAN, the same here in r²SCAN, LAK and HSE06, and η here in r²SCAN", "rows": ["O 73 (InGaZn) 1.69 5.35 5.84 5.47 6.02 0.72", "Zn 70 (4 O) 2.43 -21.3 -26.1 -26.3 -27.3 0.19", "Ga 39 (4 O) 2.51 -26.6 -27.0 -27.1 -28.3 0.81", "In 4 (6 O) 2.56 219 238 235 250 0.78", "O 137 (InGaZn2) 2.84 1.77 1.85 1.81 1.88 0.78", "O 143 (InGaZn2) 2.86 -3.13 -3.39 -3.29 -3.46 0.64", "In 19 (6 O) 3.04 120 145 144 154 0.44", "O 153 (InGaZn) 3.14 5.86 5.80 5.41 6.04 0.31", "O 79 (In4) 3.14 3.45 2.48 2.28 2.61 0.53", "O 106 (InGaZn) 3.37 5.36 6.06 5.71 6.26 0.50", "O 117 (In2Zn2) 3.40 -1.84 -1.52 -1.41 -1.64 0.09", "Zn 60 (4 O) 3.55 16.4 19.9 20.2 20.3 0.39", "O 151 (InGa2) 3.58 5.62 5.73 5.22 5.98 0.64", "O 97 (Ga2Zn2) 3.58 3.69 3.69 3.54 3.79 0.68", "Zn 55 (4 O) 3.59 21.6 23.6 24.0 24.2 0.91", "O 122 (InGa2) 3.61 5.25 5.91 5.53 6.13 0.37", "O 134 (InGaZn) 3.74 5.74 5.79 5.26 6.04 0.22", "O 92 (In3Ga) 3.80 2.82 2.75 2.50 2.90 0.77", "O 74 (In3Zn) 3.86 -2.46 -2.52 -2.44 -2.64 0.83", "Ga 38 (4 O) 3.95 -18.4 -18.4 -18.4 -19.4 0.80"]}, "run_times": ["r²SCAN ground state, with core levels and field gradients, in VASP, 2 runs (168 to 169 atoms): 505 to 605 s each on 16 vCPUs (AMD EPYC).", "LAK ground state, with core levels and field gradients, in VASP (169 atoms): 847 s on 16 vCPUs (Intel Xeon).", "HSE06 ground state, with core levels and field gradients, in VASP (169 atoms): 4,287 s on 16 vCPUs (Intel Xeon)."]}